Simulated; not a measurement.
{"formula": "Mn3Sn(PO4)4", "space_group": "Pm", "property": "effective masses", "method": {"name": "r²SCAN+U without spin–orbit coupling or phonons, as the bare bands' conductivity masses, averaged over each edge's carriers at 300 K", "program": "The DFT code and BoltzTraP2 26.3.1"}, "notes": ["A carrier's mass is the harmonic mean over directions.", "The distance to the next band is the least at one k-point, among the states within 0.1 eV of the edge.", "The moments are held in their order, which a real crystal may have lost at 300 K. Another order, even of nearly the same energy, can halve or double a heavy mass.", "Values are capped at 50 mₑ. A heavier mass is only rough, and the interpolation's noise can make it far too light.", "These masses can depend strongly on the U, and with the same U two codes differed by a quarter in one of our tests. Real carriers in such a crystal may hop as small polarons, which are left out.", "The remaining notes are on the crystal's structure and ground state.", "In our tests on oxides, the gap in r²SCAN with a U missed measured ones by 0.5 eV on average, and was about as often too wide as too narrow.", "r²SCAN+U can choose the wrong magnetic order, or give one to a crystal that really has none."], "caution": "Some of these results are doubtful; see the notes after them.", "values": {"electron_mass_mₑ": 2.9, "electron_masses_by_direction_mₑ": {"along b": 1.0, "along c": 18, "along a": "over 50"}, "electron_density_of_states_mass_mₑ": 4.8, "effective_density_of_conduction_states_at_300_K_per_cm3": 2.6e+20, "distance_to_the_next_conduction_band_of_its_spin_eV": 0.25, "hole_mass_mₑ": 3.9, "hole_masses_by_direction_mₑ": {"along b": 1.4, "along c": 15, "along a": "over 50"}, "hole_density_of_states_mass_mₑ": 5.6, "effective_density_of_valence_states_at_300_K_per_cm3": 3.3e+20, "distance_to_the_next_valence_band_of_its_spin_eV": 1.27}, "structure": {"cell": {"a": 4.889, "b": 5.968, "c": 9.845, "beta": 90.61}, "sites": [["Mn", "1a", 0, 0, 0], ["Mn", "1a", 0.3525, 0, 0.495], ["Mn", "1b", 0.5084, 0.5, 0.9325], ["Sn", "1b", 0.8579, 0.5, 0.4332], ["P", "1a", 0.5204, 0, 0.8175], ["P", "1a", 0.821, 0, 0.2998], ["P", "1b", 0.0291, 0.5, 0.1145], ["P", "1b", 0.2946, 0.5, 0.624], ["O", "1a", 0.1235, 0, 0.3243], ["O", "1a", 0.2104, 0, 0.8425], ["O", "1a", 0.5709, 0, 0.667], ["O", "1a", 0.754, 0, 0.1483], ["O", "1b", 0.0932, 0.5, 0.2687], ["O", "1b", 0.2672, 0.5, 0.7767], ["O", "1b", 0.598, 0.5, 0.5888], ["O", "1b", 0.718, 0.5, 0.0956], ["O", "2c", 0.1679, 0.2973, 0.0471], ["O", "2c", 0.1382, 0.3027, 0.5527], ["O", "2c", 0.6639, 0.2023, 0.8884], ["O", "2c", 0.6756, 0.204, 0.3714]], "relaxed_in": "r²SCAN+U (U = 1.7 eV on Mn)", "starting_structure": "a calculated one from the Materials Project"}, "ground_state": {"method": "r²SCAN+U", "program": "dft", "energy_above_hull_meV_per_atom": 30, "magnetic_order": "antiferromagnetic"}, "notes_on_the_results": {"notes": ["Electrons: 1.04 mₑ along b, 18.1 along c and 700 along a, with a harmonic mean of 2.94. Their density-of-states mass, with all bands and valleys, is 4.77 mₑ. At the edge's own wavevector, the next band of its spin lies 0.28 eV higher. Among the states within 0.1 eV of the edge, that vertical distance falls to about 0.25 eV.", "Holes: 1.44 mₑ along b, 15.1 along c and 28000 along a, with a harmonic mean of 3.94. Their density-of-states mass, with all bands and valleys, is 5.62 mₑ. At the edge's own wavevector, the next band of its spin lies 1.39 eV lower. Among the states within 0.1 eV of the edge, that vertical distance falls to about 1.27 eV.", "The gap of these bands, 0.19 eV, is well under HSE06's, 1.10, but HSE06 can overstate the gaps of such compounds, so either may be the nearer.", "The real crystal may be a metal, without these band edges.", "The magnetic cell is twice as large as the crystal's primitive cell. That folds the bands, so the next band can be the same one, brought from another wavevector."], "on_the_method": {"known_error": "We have no test on magnets or on bands as narrow as its holes', whose masses depend strongly on the functional and the U, and whose real carriers often hop as small polarons."}}, "run_times": {"this_property": ["r²SCAN+U single point with band energies, 5 runs (48 atoms, 64 k-points, spin-polarised): from 78 s (bands at 30 k-points) to 8.2 min (bands at 320 k-points) on 16 vCPUs (AMD EPYC), summing to 26 min.", "BoltzTraP2, band interpolation and Boltzmann transport (48 atoms, 6 bands, 452 irreducible k-points): 5 s on 4 vCPUs (AMD EPYC).", "Together these used 7.0 vCPU-hours."]}}